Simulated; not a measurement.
{"formula": "Zr2NiPdAu2In2", "space_group": "P-4m2", "property": "relaxed structure and formation energy", "method": {"name": "r²SCAN", "program": "our DFT code", "known_error": "On alloys and other crystals with few anions or none in our tests, it missed measured formation enthalpies by 0.05 eV per atom and volumes by 1.5% on average. Its competing phases and elements may have used any of our builds. Put on one zero, their energies agreed within 0.13 meV per atom in nine of ten, but about one magnetic run in fifty ended in another state."}, "notes": ["A learned potential took the relaxation's first steps, and DFT finished it. No distortion of lower symmetry was looked for, except any that an order of spins or orbitals brings, so the crystal may be unstable against one.", "The values with spin–orbit coupling rest on a further run, with no atom moved. All the others leave it out. In our tests on six compounds, our DFT code and VASP differed by 0.01 eV per atom on average in the coupling's effect on the formation energy.", "The hull is built from a list of measured and predicted phases of these elements, in the same method. Most of those were relaxed by a learned potential and then loosely by DFT, which in a few left the potential's cell as it was.", "In our tests the cohesive energies of 22 transition metals missed by 0.4 eV per atom on average, and a compound carries its elements' errors in proportion.", "The states at the Fermi level are averaged over about 0.1 eV.", "A label such as Au1 counts that element's sites, in the structure's order.", "Our list of phases has no other structure of this formula, so none was compared."], "values": {"formation_energy_eV_per_atom": -0.532, "energy_above_hull_meV_per_atom": 74, "cohesive_energy_eV_per_atom": 4.5, "band_gap_eV": 0.0, "states_at_fermi_level_per_eV_per_atom": 0.44, "unenhanced_sommerfeld_coefficient_mJ_per_K2_per_mol_of_atoms": 1.04, "density_g_per_cm3": 11.16, "volume_Å3_per_atom": 18.05, "magnetic_order": "none", "formation_energy_with_spin_orbit_eV_per_atom": -0.547, "band_gap_with_spin_orbit_eV": 0.0, "states_at_fermi_level_with_spin_orbit_per_eV_per_atom": 0.45, "dimensions_of_bonding": 3, "is_polar": false, "nearest_neighbours_Å": {"Zr–Au": 2.83, "Zr–Ni": 2.83, "Au–In": 2.85, "Ni–In": 2.85, "Pd–In": 2.88}, "neighbours": {"Zr": "2 Ni at 2.83 Å, 4 Au (2 at 2.83 and 2 at 2.90 Å), 2 Pd at 2.90 Å and 6 In (1 at 3.26, 4 at 3.28 and 1 at 3.44 Å)", "Ni": "4 Zr at 2.83 Å, 4 In at 2.85 Å and 6 Au (4 at 3.28 and 2 at 3.35 Å)", "Pd": "4 In at 2.88 Å, 4 Zr at 2.90 Å and 6 Au (4 at 3.28 and 2 at 3.35 Å)", "Au1": "4 Zr at 2.83 Å, 4 In at 2.85 Å, 4 Ni at 3.28 Å and 2 Pd at 3.35 Å", "Au2": "4 In at 2.88 Å, 4 Zr at 2.90 Å, 4 Pd at 3.28 Å and 2 Ni at 3.35 Å", "In": "2 Ni at 2.85 Å, 4 Au (2 at 2.85 and 2 at 2.88 Å), 2 Pd at 2.88 Å and 6 Zr (1 at 3.26, 4 at 3.28 and 1 at 3.44 Å)"}, "lowest_mixture_of_other_formulas": [{"formula": "ZrAuIn", "space_group": "F-43m", "share_of_atoms": 0.469, "formation_energy_eV_per_atom": -0.617, "structure_is_from": "the Materials Project"}, {"formula": "ZrNi4Au", "space_group": "F-43m", "share_of_atoms": 0.188, "formation_energy_eV_per_atom": -0.429, "structure_is_from": "Alexandria"}, {"formula": "ZrPdAu", "space_group": "I4mm", "share_of_atoms": 0.188, "formation_energy_eV_per_atom": -0.796, "structure_is_from": "OQMD"}, {"formula": "Pd2In3", "space_group": "P-3m1", "share_of_atoms": 0.156, "formation_energy_eV_per_atom": -0.556, "structure_is_from": "the Materials Project"}], "energy_above_that_mixture_meV_per_atom": 74}, "structure": {"cell": {"a": 4.643, "c": 6.701}, "sites": [["Zr", "2g", 0, 0.5, 0.241], ["Ni", "1a", 0, 0, 0], ["Pd", "1c", 0.5, 0.5, 0.5], ["Au", "1b", 0.5, 0.5, 0], ["Au", "1d", 0, 0, 0.5], ["In", "2g", 0, 0.5, 0.7538]], "relaxed_in": "r²SCAN", "before_relaxation": {"source": "a calculated one from the Open Quantum Materials Database", "space_group": "P-4m2", "cell": {"a": 4.697, "c": 6.722}, "sites": [["Zr", "2g", 0, 0.5, 0.2407], ["Ni", "1a", 0, 0, 0], ["Pd", "1c", 0.5, 0.5, 0.5], ["Au", "1b", 0.5, 0.5, 0], ["Au", "1d", 0, 0, 0.5], ["In", "2g", 0, 0.5, 0.7545]]}}, "notes_on_the_results": {"notes": ["The formation energy is relative to ω-Zr (lower in r²SCAN than its usual form), ferromagnetic fcc Ni, fcc Pd (ferromagnetic in r²SCAN, unlike the real metal; the moments lower that metal by about 10 meV per Pd atom), fcc Au and tetragonal In.", "No lower state came from starting with parallel or opposed spins."]}, "run_times": {"relaxation_and_ground_state": ["The learned potential PET-OMat, first guess at the structure, which DFT may not use (8 atoms): 11 s on 4 vCPUs (AMD EPYC).", "Our DFT code, r²SCAN single point, 10 runs: from 14 s (8 atoms, 216 k-points, light settings) to 58 s (16 atoms, 128 k-points, spin-polarised, light settings) on 4 vCPUs (AMD EPYC), summing to 4.8 min.", "Our DFT code, r²SCAN single point (16 atoms, 108 k-points, spin-polarised, light settings): 18 s on 16 vCPUs (AMD EPYC).", "Our DFT code, r²SCAN relaxation (8 atoms, 256 k-points, 6 steps): 29 s on 4 vCPUs (AMD EPYC).", "Our DFT code, r²SCAN single point with band energies (8 atoms, 294 k-points, bands at 157 k-points): 43 s on 4 vCPUs (AMD EPYC).", "Our DFT code, r²SCAN single point with density of states (8 atoms, 245 k-points, 1,960-point k-mesh for the density of states): 35 s on 4 vCPUs (AMD EPYC).", "Our DFT code, r²SCAN+SOC single point with density of states (8 atoms, 245 k-points, 1,960-point k-mesh for the density of states): 43 s on 16 vCPUs (AMD EPYC).", "Together these used 43 vCPU-minutes."]}}